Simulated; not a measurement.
{"material": "W(110) on ZrO₂(210) (polar orthorhombic hafnia structure)", "family": "metal films on oxides and halides", "design": {"metal": "W(110)", "substrate": "o-ZrO2(210)"}, "interface": "W(110) on ZrO₂(210) (polar orthorhombic hafnia structure)", "metal_structure": "bcc", "model": "A clean film on a clean face, at 0 K. It is strained to a common cell with at least six of its atoms to a layer, and never to a smaller one or a multiple of that, even where the two lattices match, so it usually meets the face at many different sites. The work of adhesion is the work to part them, or twice the metal's surface energy if that is less. The contact angle follows from it by the Young–Dupré equation.", "method": "r²SCAN+rVV10 with PAW at 450 eV, in the DFT code. The learned potential PET-MAD searched for the face's reconstruction and the film's placing, and DFT relaxed the lowest that it found, with the ceramic's lower half held and the film's outer layers rigid. There is no dipole correction. Each material's crystal and surface energy, and an insulator's band edges, were calculated once beforehand, and aren't among this design's timed runs.", "check_against_measurements": {"summary": "The work of adhesion was compared with published wetting, mostly read at second hand (Harding 1970, Ogino 1973, Li 1992, Gladkikh 2015, and others). Nearly all is of liquid drops, whose works were divided by 0.78, the median ratio of the liquids' measured tensions to the calculated surface energies. On 46 pairs, changes were 0.73 J/m² off, against 0.84 for predicting none, but changes of substrate alone were no better than predicting none, and Fe, Co and Ni on silica came out about 1 J/m² too low. So the least change is supported only for a change of metal. A single contact angle, fitted to all pairs, does better, at 0.60. Pairs that reacted in the laboratory were left out, though some are allowed here, such as Ti on MgO. The angle was not scored, and the height and the barrier are unchecked. Three pairs that were found later, on Y₂O₃ and BaTiO₃, were missed by 0.4 to 0.6 J/m², and leave those figures nearly as they are. Only 16 of the listed crystals were compared, so the rest are unchecked, as are films of Sb, Bi and compounds.", "properties": {"work of adhesion": {"bar": "missed, with an error in a change of 0.73 J/m² where at most 0.45 was allowed, and 73% of signs right where 80% were needed", "least_change_taken_as_resolved": "0.8 J/m²"}}, "failed": {"a work of adhesion's change between two substrates": "an error in a change of 0.68 J/m², against a bar of 0.45 and 0.60 for predicting no change"}}, "known_limit": "The work to part is the strained film's, while the metal's surface energy is the unstrained one. The contact angle, the cap on the work of adhesion and any interface energy therefore mix the two, and may be biased where the strain changes the film's area by over 5%, as it does in this cell. The size of that bias wasn't calculated.", "work_of_adhesion_J_per_m2": 1.75, "work_to_part_J_per_m2": 1.75, "work_to_part_before_sides_relax_J_per_m2": 2.96, "work_to_part_by_PET_MAD_J_per_m2": 1.42, "given_back_as_sides_relax_J_per_m2": {"film": 0.38, "ceramic": 0.82}, "contact_angle_degrees": 123, "metal_surface_energy_J_per_m2": 3.91, "ceramic_surface_energy_mean_of_both_faces_J_per_m2": 1.75, "first_layer_above_highest_ceramic_atom_angstrom": 1.88, "first_layer_to_nearest_ceramic_atom": {"W–O": {"least_angstrom": 1.98, "mean_angstrom": 2.79, "film_atoms": 9, "film_atoms_near_the_least": 4, "near_means_within_angstrom": 0.35}, "W–Zr": {"least_angstrom": 2.77, "mean_angstrom": 3.29, "film_atoms": 9, "film_atoms_near_the_least": 2, "near_means_within_angstrom": 0.35}}, "in_the_top_angstrom_of_a_cell_of_the_bare_face": "4 O and 2 Zr", "area_angstrom2": 58.0, "film_principal_strains": [-0.0205, -0.0685], "angle_as_laid_between_film_shortest_in_plane_bond_and_face_shortest_repeat_degrees": 29.3, "k_mesh": [5, 2, 1], "electron_barrier_with_HSE06_edges_eV": 1.75, "ceramic_HSE06_gap_on_its_mesh_eV": 5.52, "barrier_range_over_the_middle_atoms_eV": 0.64, "barrier_definition": "The bulk's HSE06 conduction edge, lined up on the electrostatic potential at the slab's middle atoms, less the slab's r²SCAN+rVV10 Fermi level. The range is the span of those atoms' line-ups. That span is between single sites of a thin, relaxed slab, and isn't the mean's error. In 173 test designs the innermost atoms alone moved the mean by at most about 0.25 eV.", "bulk_HSE06_and_r2SCAN_edges_seconds_on_16_CPUs": 137, "crystals": ["ZrO₂ is indexed in Pca21, with a = 5.271 Å, b = 5.061 Å, c = 5.084 Å, as DFT relaxed it. It started from the Materials Project's entry mp-556605, which PET-MAD relaxed first."], "structure_relaxed_by_PET_MAD": {"cell_angstrom": [[0.0, 5.084, 0.0], [-11.413, 0.0, 0.0], [0.0, 0.0, 28.829]], "elements": ["O", "Zr", "Zr", "O", "O", "O", "O", "O", "O", "Zr", "Zr", "O", "O", "Zr", "Zr", "O", "O", "O", "O", "O", "O", "Zr", "Zr", "O", "O", "Zr", "Zr", "O", "O", "O", "O", "O", "O", "Zr", "Zr", "O", "O", "Zr", "Zr", "O", "O", "O", "O", "O", "O", "Zr", "Zr", "O", "W", "W", "W", "W", "W", "W", "W", "W", "W", "W", "W", "W", "W", "W", "W", "W", "W", "W", "W", "W", "W", "W", "W", "W", "W", "W", "W", "W", "W", "W", "W", "W", "W", "W", "W", "W"], "positions_angstrom": [[-1.14, 0.905, 5.537], [-11.19, 2.089, 6.309], [-5.427, 0.148, 6.143], [-6.975, 1.186, 5.5], [-3.834, 1.357, 6.306], [-3.708, 3.948, 6.546], [-9.582, 0.937, 6.485], [-9.53, 3.463, 6.622], [-6.193, 3.498, 6.89], [-7.883, 2.297, 6.917], [-2.206, 0.11, 7.046], [-0.918, 3.475, 7.254], [-5.745, 0.954, 7.963], [-4.341, 2.63, 7.973], [-9.827, 4.919, 8.22], [-0.275, 0.998, 8.043], [-8.247, 1.211, 8.626], [-8.144, 3.771, 8.846], [-2.832, 1.285, 8.72], [-2.765, 3.809, 9.026], [-10.61, 3.28, 9.332], [-1.084, 2.549, 9.271], [-6.64, 0.007, 9.559], [-5.507, 3.253, 9.575], [-10.087, 0.747, 10.315], [-8.887, 2.513, 10.36], [-3.022, 0.026, 10.596], [-4.896, 0.762, 10.562], [-1.36, 1.252, 10.863], [-1.209, 3.815, 11.257], [-7.387, 1.217, 11.074], [-7.273, 3.751, 11.323], [-3.768, 3.499, 11.809], [-5.603, 2.461, 11.628], [-11.066, 0.015, 11.882], [-9.819, 3.387, 12.028], [-3.181, 0.922, 12.655], [-1.969, 2.544, 12.727], [-7.527, 4.88, 13.002], [-9.312, 0.783, 12.994], [-5.945, 0.998, 13.159], [-5.867, 3.537, 13.458], [-0.351, 1.426, 13.2], [-0.165, 3.934, 14.06], [-8.408, 3.626, 14.571], [-10.063, 2.417, 13.946], [-4.386, 4.833, 13.824], [-2.839, 3.483, 14.295], [-2.795, 8.677, 16.278], [-1.513, 6.401, 16.568], [-0.226, 9.239, 15.994], [-5.352, 8.146, 16.535], [-4.051, 5.89, 16.592], [-7.88, 7.606, 16.354], [-6.566, 10.467, 16.561], [-10.426, 6.962, 16.677], [-9.126, 9.855, 16.394], [-2.137, 10.102, 18.759], [-0.901, 7.868, 18.764], [0.379, 5.576, 18.811], [-4.686, 9.538, 18.792], [-3.42, 7.306, 18.8], [-7.24, 8.988, 18.754], [-5.979, 6.736, 18.786], [-9.757, 8.446, 18.759], [-8.497, 6.159, 18.796], [-2.792, 8.704, 21.094], [-1.524, 6.445, 21.094], [-0.256, 9.269, 21.094], [-5.328, 8.14, 21.094], [-4.06, 5.88, 21.094], [-7.864, 7.575, 21.094], [-6.596, 10.399, 21.094], [-10.401, 7.01, 21.094], [-9.133, 9.834, 21.094], [-2.158, 10.117, 23.329], [-0.89, 7.857, 23.329], [0.378, 5.598, 23.329], [-4.694, 9.552, 23.329], [-3.426, 7.292, 23.329], [-7.23, 8.987, 23.329], [-5.962, 6.727, 23.329], [-9.767, 8.422, 23.329], [-8.498, 6.162, 23.329]]}, "structure_relaxed_by_DFT": {"cell_angstrom": [[0.0, 5.084, 0.0], [-11.413, 0.0, 0.0], [0.0, 0.0, 28.829]], "elements": ["O", "Zr", "Zr", "O", "O", "O", "O", "O", "O", "Zr", "Zr", "O", "O", "Zr", "Zr", "O", "O", "O", "O", "O", "O", "Zr", "Zr", "O", "O", "Zr", "Zr", "O", "O", "O", "O", "O", "O", "Zr", "Zr", "O", "O", "Zr", "Zr", "O", "O", "O", "O", "O", "O", "Zr", "Zr", "O", "W", "W", "W", "W", "W", "W", "W", "W", "W", "W", "W", "W", "W", "W", "W", "W", "W", "W", "W", "W", "W", "W", "W", "W", "W", "W", "W", "W", "W", "W", "W", "W", "W", "W", "W", "W"], "positions_angstrom": [[-1.14, 0.905, 5.537], [-11.19, 2.089, 6.309], [-5.427, 0.148, 6.143], [-6.975, 1.186, 5.5], [-3.834, 1.357, 6.306], [-3.708, 3.948, 6.546], [-9.582, 0.937, 6.485], [-9.53, 3.463, 6.622], [-6.193, 3.498, 6.89], [-7.883, 2.297, 6.917], [-2.206, 0.11, 7.046], [-0.918, 3.475, 7.254], [-5.745, 0.954, 7.963], [-4.341, 2.63, 7.973], [-9.827, 4.919, 8.22], [-0.275, 0.998, 8.043], [-8.247, 1.211, 8.626], [-8.144, 3.771, 8.846], [-2.832, 1.285, 8.72], [-2.765, 3.809, 9.026], [-10.61, 3.28, 9.332], [-1.084, 2.549, 9.271], [-6.64, 0.007, 9.559], [-5.507, 3.253, 9.575], [-10.091, 0.744, 10.302], [-8.889, 2.506, 10.372], [-3.024, 0.026, 10.607], [-4.897, 0.767, 10.536], [-1.359, 1.25, 10.843], [-1.209, 3.817, 11.256], [-7.38, 1.229, 11.053], [-7.265, 3.761, 11.327], [-3.772, 3.496, 11.785], [-5.606, 2.458, 11.643], [-11.064, 0.015, 11.896], [-9.82, 3.387, 12.006], [-3.199, 0.938, 12.622], [-1.978, 2.544, 12.72], [-7.527, 4.872, 13.019], [-9.3, 0.794, 12.967], [-5.94, 0.992, 13.133], [-5.86, 3.537, 13.481], [-0.363, 1.434, 13.18], [-0.123, 3.968, 14.065], [-8.444, 3.639, 14.528], [-10.084, 2.421, 13.928], [-4.378, 4.848, 13.83], [-2.801, 3.534, 14.255], [-2.771, 8.673, 16.253], [-1.496, 6.393, 16.498], [-0.204, 9.224, 16.038], [-5.324, 8.151, 16.486], [-4.021, 5.883, 16.538], [-7.852, 7.594, 16.334], [-6.537, 10.464, 16.53], [-10.407, 6.937, 16.622], [-9.086, 9.836, 16.364], [-2.116, 10.091, 18.702], [-0.88, 7.852, 18.713], [0.402, 5.565, 18.759], [-4.66, 9.532, 18.746], [-3.395, 7.287, 18.751], [-7.218, 8.984, 18.722], [-5.953, 6.726, 18.74], [-9.746, 8.437, 18.712], [-8.477, 6.162, 18.743], [-2.769, 8.697, 21.058], [-1.501, 6.437, 21.058], [-0.233, 9.262, 21.058], [-5.305, 8.132, 21.058], [-4.037, 5.872, 21.058], [-7.842, 7.567, 21.058], [-6.574, 10.391, 21.058], [-10.378, 7.002, 21.058], [-9.11, 9.826, 21.058], [-2.135, 10.109, 23.294], [-0.867, 7.849, 23.294], [0.401, 5.59, 23.294], [-4.671, 9.544, 23.294], [-3.403, 7.284, 23.294], [-7.208, 8.979, 23.294], [-5.939, 6.719, 23.294], [-9.744, 8.414, 23.294], [-8.476, 6.154, 23.294]]}, "run_times": ["search of a film's placings with PET-MAD (84 atoms): 89 s on 16 vCPUs (AMD EPYC).", "r²SCAN+rVV10 relaxation of a slab, 5 runs (36 to 84 atoms): 36 to 250 s each on 16 vCPUs (AMD EPYC, Intel Xeon).", "r²SCAN+rVV10 levels of a slab (84 atoms): 40 s on 16 vCPUs (AMD EPYC)."]}